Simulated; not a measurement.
{"formula": "SrNbO3", "space_group": "I4/mcm", "property": "relaxed structure and formation energy", "method": {"name": "r²SCAN", "program": "dft", "known_error": "On oxides and halides in our tests, it missed measured formation enthalpies by 0.07 eV per atom and volumes by 1% on average. Its competing phases and elements may have used any of our builds. Put on one zero, their energies agreed within 0.13 meV per atom in nine of ten, but about one magnetic run in fifty ended in another state."}, "notes": ["A learned potential took the relaxation's first steps, and DFT finished it. No distortion of lower symmetry was looked for, except any that an order of spins or orbitals brings, so the crystal may be unstable against one.", "The hull is built from a list of measured and predicted phases of these elements, in the same method. Most of those were relaxed by a learned potential and then loosely by DFT, which in a few left the potential's cell as it was.", "In our tests the cohesive energies of 22 transition metals missed by 0.4 eV per atom on average, and a compound carries its elements' errors in proportion.", "The states at the Fermi level are averaged over about 0.1 eV.", "A label such as O1 counts that element's sites, in the structure's order.", "The formation energy is relative to fcc Sr (ferromagnetic in r²SCAN, unlike the real metal; the moments lower that metal by about 8 meV per Sr atom), bcc Nb and O₂ molecules."], "values": {"formation_energy_eV_per_atom": -3.093, "energy_above_hull_meV_per_atom": 1, "cohesive_energy_eV_per_atom": 6.44, "band_gap_eV": 0.0, "states_at_fermi_level_per_eV_per_atom": 0.25, "unenhanced_sommerfeld_coefficient_mJ_per_K2_per_mol_of_atoms": 0.58, "density_g_per_cm3": 5.79, "volume_Å3_per_atom": 13.1, "magnetic_order": "none", "dimensions_of_bonding": 3, "is_polar": false, "nearest_neighbours_Å": {"Nb–O": 2.02, "Sr–O": 2.69}, "neighbours": {"Sr": "12 O (4 at 2.69, 4 at 2.84 and 4 at 3.03 Å) [SrO₁₂ cuboctahedron]", "Nb": "6 O (4 at 2.02 and 2 at 2.03 Å) [NbO₆ octahedron]", "O1": "2 Nb at 2.03 Å (180° apart) and 4 Sr at 2.84 Å", "O2": "2 Nb at 2.02 Å (166° apart) and 4 Sr (2 at 2.69 and 2 at 3.03 Å)"}, "shortest_distances_of_other_pairs_Å": {"Sr–Nb": 3.49}, "lowest_mixture_of_other_formulas": [{"formula": "Sr7Nb6O21", "space_group": "R-3", "share_of_atoms": 0.486, "formation_energy_eV_per_atom": -3.182, "structure_is_from": "the Materials Project"}, {"formula": "SrNb2O4", "space_group": "Pbcm", "share_of_atoms": 0.3, "formation_energy_eV_per_atom": -2.891, "structure_is_from": "the Materials Project"}, {"formula": "Sr4Nb2O9", "space_group": "P6_3/m", "share_of_atoms": 0.214, "formation_energy_eV_per_atom": -3.182, "structure_is_from": "the Materials Project"}], "energy_above_that_mixture_meV_per_atom": 1}, "measured": ["Measured at an unlisted temperature, in space group Pnma: a = 5.689 Å, b = 8.068 Å and c = 5.694 Å (Hannerz et al., Journal of Solid State Chemistry 147, 421, 1999; COD 1521114). The relaxed volume is 0.2% larger. The relaxed crystal is more symmetric than the measured one: its cell's shape differs by strains of up to 0.7%, and its atoms are displaced by up to 0.21 Å. The measured crystal has twice as many atoms in its primitive cell.", "Measured on SrNbO3 (Pnma): volume 13.07 Å³/atom (diffraction)."], "structure": {"cell": {"a": 5.684, "c": 8.108}, "sites": [["Sr", "4b", 0, 0.5, 0.25], ["Nb", "4c", 0, 0, 0], ["O", "4a", 0, 0, 0.25], ["O", "8h", 0.2201, 0.7201, 0]], "relaxed_in": "r²SCAN", "before_relaxation": {"source": "a calculated one from the Alexandria database", "space_group": "I4/mcm", "cell": {"a": 5.749, "c": 8.222}, "sites": [["Sr", "4b", 0, 0.5, 0.25], ["Nb", "4c", 0, 0, 0], ["O", "4a", 0, 0, 0.25], ["O", "8h", 0.2155, 0.7155, 0]]}}, "notes_on_the_results": {"notes": ["Through its 12 O, Sr shares faces with 6 Sr and 8 Nb, and corners with 12 Sr. Through its 6 O, Nb shares faces with 8 Sr, and corners with 6 Nb (Nb–O–Nb 166 to 180°).", "Another structure of this formula, a measured one (COD 1521114) in space group Pnma, lies 2 meV per atom below the crystal, which counts as a tie, and has nearly the same volume.", "Weak moments appear on a coarse mesh of k-points, but the finest leaves only a net 0.21 μB in its cell of 10 atoms, which counts as a trace.", "Its electrons could fill whole bands, but these overlap the next by at least 1.95 eV."]}, "run_times": {"relaxation_and_ground_state": ["The learned potential PET-MAD, first guess at the structure, which DFT may not use (10 atoms): 12 s on 4 vCPUs (AMD EPYC).", "r²SCAN single point, 12 runs: from 6 s (10 atoms, 5×5×5 k-mesh, light settings) to 29 s (20 atoms, 72 k-points, spin-polarised, light settings) on 4 vCPUs (AMD EPYC), summing to 2.8 min.", "r²SCAN single point, 2 runs (10 atoms, 9×9×9 k-mesh, spin-polarised): 10 to 11 s each on 16 vCPUs (AMD EPYC).", "r²SCAN relaxation, 2 runs (10 atoms, spin-polarised): 9 s (9×9×9 k-mesh, 4 steps) and 16 s (7×7×7 k-mesh, 5 steps) on 16 vCPUs (AMD EPYC).", "r²SCAN single point with band energies (10 atoms, 7×7×7 k-mesh, bands at 153 k-points): 8 s on 16 vCPUs (AMD EPYC).", "Together these used 27 vCPU-minutes."]}}